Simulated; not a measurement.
{"formula": "Li6Ir2Ge", "space_group": "R-3m", "property": "relaxed structure and formation energy", "method": {"name": "r²SCAN", "program": "dft", "known_error": "On alloys and other crystals with few anions or none in our tests, it missed measured formation enthalpies by 0.05 eV per atom and volumes by 1.5% on average. Its competing phases and elements may have used any of our builds. Put on one zero, their energies agreed within 0.13 meV per atom in nine of ten, but about one magnetic run in fifty ended in another state."}, "notes": ["A learned potential took the relaxation's first steps, and DFT finished it. No distortion of lower symmetry was looked for, except any that an order of spins or orbitals brings, so the crystal may be unstable against one.", "The values with spin–orbit coupling rest on a further run, with no atom moved. All the others leave it out.", "The hull is built from a list of measured and predicted phases of these elements, in the same method. Most of those were relaxed by a learned potential and then loosely by DFT, which in a few left the potential's cell as it was.", "In our tests the cohesive energies of 22 transition metals missed by 0.4 eV per atom on average, and a compound carries its elements' errors in proportion.", "The states at the Fermi level are averaged over about 0.1 eV.", "The formation energy is relative to bcc Li, fcc Ir and diamond Ge.", "Our list of phases has no other structure of this formula, so none was compared."], "structure": {"cell": {"a": 7.515, "c": 7.374}, "sites": [["Li", "18f", 0.328, 0, 0], ["Ir", "6c", 0, 0, 0.1704], ["Ge", "3b", 0, 0, 0.5]], "relaxed_in": "r²SCAN", "before_relaxation": {"source": "a calculated one from the Alexandria database", "space_group": "R-3m", "cell": {"a": 7.537, "c": 7.485}, "sites": [["Li", "18f", 0.3281, 0, 0], ["Ir", "6c", 0, 0, 0.1704], ["Ge", "3b", 0, 0, 0.5]]}}, "values": {"formation_energy_eV_per_atom": -0.29, "energy_above_hull_meV_per_atom": 67, "cohesive_energy_eV_per_atom": 3.36, "band_gap_eV": 0.0, "states_at_fermi_level_per_eV_per_atom": 0.37, "unenhanced_sommerfeld_coefficient_mJ_per_K2_per_mol_of_atoms": 0.87, "density_g_per_cm3": 6.89, "volume_Å3_per_atom": 13.36, "magnetic_order": "none", "formation_energy_with_spin_orbit_eV_per_atom": -0.285, "band_gap_with_spin_orbit_eV": 0.0, "states_at_fermi_level_with_spin_orbit_per_eV_per_atom": 0.35, "dimensions_of_bonding": 3, "is_polar": false, "nearest_neighbours_Å": {"Ir–Ge": 2.43, "Li–Li": 2.46}, "neighbours": {"Li": "5 Li (4 at 2.46 and 1 at 2.59 Å), 4 Ir (2 at 2.77 and 2 at 2.80 Å) and 2 Ge at 2.81 Å", "Ir": "1 Ge at 2.43 Å, 1 Ir at 2.51 Å and 12 Li (6 at 2.77 and 6 at 2.80 Å)", "Ge": "2 Ir at 2.43 Å (180° apart) and 12 Li at 2.81 Å"}, "lowest_mixture_of_other_formulas": [{"formula": "Li3Ir2", "space_group": "P4_132", "share_of_atoms": 0.463, "formation_energy_eV_per_atom": -0.314, "structure_is_from": "our own calculations"}, {"formula": "Li15Ge4", "space_group": "I-43d", "share_of_atoms": 0.352, "formation_energy_eV_per_atom": -0.357, "structure_is_from": "the Materials Project"}, {"formula": "Li3IrGe", "space_group": "P2_13", "share_of_atoms": 0.185, "formation_energy_eV_per_atom": -0.466, "structure_is_from": "our own calculations"}], "energy_above_that_mixture_meV_per_atom": 67}, "notes_on_the_results": {"notes": ["The relaxed crystal is itself among the listed phases, one from Alexandria.", "No lower state came from starting with parallel or opposed spins."]}, "run_times": {"relaxation_and_ground_state": ["The learned potential PET-MAD, first guess at the structure, which DFT may not use (9 atoms): 11 s on 4 vCPUs (AMD EPYC).", "r²SCAN single point, 8 runs (9 atoms): from 3 s (7×7×7 k-mesh, light settings) to 6 s (7×7×7 k-mesh, spin-polarised, light settings) on 4 vCPUs (AMD EPYC), summing to 39 s.", "r²SCAN single point, 4 runs (18 atoms, spin-polarised, light settings): from 6 s to 17 s (both of those: 216 k-points) on 16 vCPUs, summing to 41 s.", "r²SCAN relaxation (9 atoms, 320 k-points, 5 steps): 5 s on 4 vCPUs (AMD EPYC).", "r²SCAN relaxation (9 atoms, 10×10×10 k-mesh, 5 steps): 5 s on 16 vCPUs (AMD EPYC).", "r²SCAN single point with band energies (9 atoms, 432 k-points, bands at 226 k-points): 4 s on 16 vCPUs (AMD EPYC).", "r²SCAN single point with density of states (9 atoms, 160 k-points, 1,280-point k-mesh for the density of states): 7 s on 4 vCPUs (AMD EPYC).", "r²SCAN+SOC single point with density of states (9 atoms, 160 k-points, 1,280-point k-mesh for the density of states): 18 s on 16 vCPUs (Intel Xeon).", "Together these used 22 vCPU-minutes."]}}